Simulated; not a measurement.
{"formula": "CuMn2(PO4)2", "space_group": "P-1", "property": "band gap", "method": {"name": "HSE06, without phonons or spin–orbit coupling", "program": "dft", "known_error": "In our tests on 44 magnetic insulators of 3d metals, HSE06 missed the measured gap, mostly an edge of absorption, by 0.7 eV on average, and was usually too wide."}, "notes": ["The least direct gap is taken within one spin.", "HSE06's band edges were sought on its k-mesh, at points where the ground state's bands lie at or near their edges, and where its own levels pointed to a narrower gap. So a place that symmetry doesn't fix is usually taken from those bands, and is only rough.", "Excitations within a partly filled d shell can absorb light far below this gap.", "Coordinates of k are in the reciprocal axes of the conventional cell.", "The remaining notes are on the crystal's structure and ground state.", "r²SCAN+U can choose the wrong magnetic order, or give one to a crystal that really has none."], "structure": {"cell": {"a": 4.818, "b": 5.439, "c": 6.585, "alpha": 72.63, "beta": 86.68, "gamma": 69.2}, "sites": [["Cu", "1a", 0, 0, 0], ["Mn", "2i", 0.2891, 0.2633, 0.3064], ["P", "2i", 0.3663, 0.3369, 0.7805], ["O", "2i", 0.1721, 0.6328, 0.6696], ["O", "2i", 0.235, 0.2222, -0.0057], ["O", "2i", 0.3217, 0.6637, 0.1668], ["O", "2i", 0.3936, 0.1478, 0.6409]], "relaxed_in": "r²SCAN+U (U = 1.7 eV on Mn)", "starting_structure": "a calculated one from the Open Quantum Materials Database"}, "values": {"band_gap_eV": 2.75, "gap_type": "indirect", "valence_top_at": "zone-boundary point k = (0, 0, 0.5)", "conduction_bottom_at": "near k = (0.3, 0.51, 0.52)", "least_direct_gap_eV": 2.79, "least_direct_gap_at": "near k = (0.34, 0.5, 0.51)", "sizes_of_the_largest_moments_within_atomic_spheres_μB": {"Mn": 4.21, "Cu": 0.75}}, "ground_state": {"method": "r²SCAN+U", "program": "dft", "energy_above_hull_meV_per_atom": 0, "band_gap_eV": 1.04, "magnetic_order": "ferrimagnetic"}, "notes_on_the_results": {"notes": ["Both edges belong to the majority spin."]}, "run_times": {"this_property": ["HSE06 single point with band energies (13 atoms, 60 k-points, bands at 9 k-points, spin-polarised): 47 s on 16 vCPUs (AMD EPYC)."]}}